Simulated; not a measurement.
{"series": "One layer on GaS, parallel, on a common lattice", "what_changes": "the upper layer", "about": "These values are gathered from the members' own records, and the series may have further members that aren't given here. A pair of members is compared in the methods that have both. The methods disagree on it if two put it in opposite orders, each by more than any stated margin, and it's otherwise too close to tell if one is within that margin. Signs are counted likewise. A percentage is null where the mean size is within the margin. Agreement between methods doesn't show that they're right.", "quantities": [{"quantity": "the size of the change in the potential's step between the two hollow stackings, in mV", "methods_and_checks": ["Plane-wave PAW DFT in VASP, for free-standing layers with static nuclei, each in its method's own structure. Any values in HSE06 or the RPA are instead single points on the r²SCAN+rVV10 structures. Each layer's type of structure is assumed, and it may never have been made in that form. r²SCAN+rVV10's steps are 10% off measured ones in bilayers and 20% in thicker stacks, for BN and dichalcogenides. It puts MoS₂'s above those of WS₂, MoSe₂ and WSe₂, where the one study of all four puts it lowest. Barriers, binding energies and gaps weren't checked against measurements, and the one wall's width that was is 51% too large. "], "members": [{"member": "CdI₂-type ZnCl₂", "note": "Its own record lists a doubt.", "r²SCAN+rVV10": 4.1, "LDA": 18.3, "HSE06-D3(BJ)": 0.8}, {"member": "GaS", "r²SCAN+rVV10": 20.5, "LDA": 46.7, "HSE06-D3(BJ)": 14.0}, {"member": "GaSe-type AlS", "r²SCAN+rVV10": 2.3, "LDA": 12.6, "HSE06-D3(BJ)": 6.0}, {"member": "GaSe-type Ga₂SSe (Se–Ga–Ga–S from the bottom)", "r²SCAN+rVV10": 26.0, "LDA": 50.0, "HSE06-D3(BJ)": 21.2}, {"member": "GaSe-type Ga₂SSe (S–Ga–Ga–Se from the bottom)", "r²SCAN+rVV10": 14.8, "LDA": 41.0, "HSE06-D3(BJ)": 7.7}, {"member": "H-WTe₂", "r²SCAN+rVV10": 53.3, "LDA": 82.6, "HSE06-D3(BJ)": 46.0}, {"member": "HfS₂", "r²SCAN+rVV10": 48.9, "LDA": 98.3, "HSE06-D3(BJ)": 35.8}, {"member": "MgCl₂", "r²SCAN+rVV10": 7.7, "LDA": 0.9, "HSE06-D3(BJ)": 9.2}, {"member": "PtSSe (Se–Pt–S from the bottom)", "r²SCAN+rVV10": 75.5, "LDA": 122.7, "HSE06-D3(BJ)": 66.6}, {"member": "PtSSe (S–Pt–Se from the bottom)", "r²SCAN+rVV10": 106.2, "LDA": 177.8, "HSE06-D3(BJ)": 92.3}, {"member": "PtS₂", "r²SCAN+rVV10": 104.3, "LDA": 174.9, "HSE06-D3(BJ)": 89.9}, {"member": "SnS₂", "r²SCAN+rVV10": 31.8, "LDA": 67.9, "HSE06-D3(BJ)": 22.5}], "agreement": {"margin": 1.0, "all methods": {"on_each_member's_sign": {"agree": 10, "disagree": 0, "too_close_to_tell": 2}, "on_each_pair's_order": {"agree": 60, "disagree": 5, "too_close_to_tell": 1}}, "LDA against r²SCAN+rVV10": {"on_each_member's_sign": {"agree": 11, "disagree": 0, "too_close_to_tell": 1}, "on_each_pair's_order": {"agree": 63, "disagree": 3}, "mean_difference": 33.2, "mean_absolute_difference_as_percent_of_the_mean_size": 83.1, "mean_absolute_difference_in_changes_between_members_as_percent_of_their_mean_size": 64.2}, "HSE06-D3(BJ) against r²SCAN+rVV10": {"on_each_member's_sign": {"agree": 11, "disagree": 0, "too_close_to_tell": 1}, "on_each_pair's_order": {"agree": 64, "disagree": 2}, "mean_difference": -6.95, "mean_absolute_difference_as_percent_of_the_mean_size": 18.9, "mean_absolute_difference_in_changes_between_members_as_percent_of_their_mean_size": 15.6}}}, {"quantity": "the barrier to sliding out of the lower hollow, in meV per cell"}, {"quantity": "the binding energy, in meV/Å²"}, {"quantity": "the spacing in the lower hollow, in Å", "methods_and_checks": ["Plane-wave PAW DFT in VASP, for free-standing layers with static nuclei, each in its method's own structure. Any values in HSE06 or the RPA are instead single points on the r²SCAN+rVV10 structures. Each layer's type of structure is assumed, and it may never have been made in that form. r²SCAN+rVV10's steps are 10% off measured ones in bilayers and 20% in thicker stacks, for BN and dichalcogenides. It puts MoS₂'s above those of WS₂, MoSe₂ and WSe₂, where the one study of all four puts it lowest. Barriers, binding energies and gaps weren't checked against measurements, and the one wall's width that was is 51% too large. "], "members": [{"member": "CdI₂-type ZnCl₂", "note": "Its own record lists a doubt.", "r²SCAN+rVV10": 3.168, "LDA": 3.025}, {"member": "GaS", "r²SCAN+rVV10": 3.184, "LDA": 3.01}, {"member": "GaSe-type AlS", "r²SCAN+rVV10": 3.228, "LDA": 3.045}, {"member": "GaSe-type Ga₂SSe (Se–Ga–Ga–S from the bottom)", "r²SCAN+rVV10": 3.259, "LDA": 3.074}, {"member": "GaSe-type Ga₂SSe (S–Ga–Ga–Se from the bottom)", "r²SCAN+rVV10": 3.177, "LDA": 2.995}, {"member": "H-WTe₂", "r²SCAN+rVV10": 3.37, "LDA": 3.142}, {"member": "HfS₂", "r²SCAN+rVV10": 3.109, "LDA": 2.909}, {"member": "MgCl₂", "r²SCAN+rVV10": 3.186, "LDA": 3.041}, {"member": "PtSSe (Se–Pt–S from the bottom)", "r²SCAN+rVV10": 3.182, "LDA": 2.961}, {"member": "PtSSe (S–Pt–Se from the bottom)", "r²SCAN+rVV10": 3.022, "LDA": 2.763}, {"member": "PtS₂", "r²SCAN+rVV10": 3.06, "LDA": 2.816}, {"member": "SnS₂", "r²SCAN+rVV10": 3.149, "LDA": 2.947}], "agreement": {"margin": 0.005, "all methods": {"on_each_member's_sign": {"agree": 12, "disagree": 0}, "on_each_pair's_order": {"agree": 56, "disagree": 3, "too_close_to_tell": 7}}, "LDA against r²SCAN+rVV10": {"on_each_member's_sign": {"agree": 12, "disagree": 0}, "on_each_pair's_order": {"agree": 58, "disagree": 3, "too_close_to_tell": 5}, "mean_difference": -0.197, "mean_absolute_difference_as_percent_of_the_mean_size": 6.2, "mean_absolute_difference_in_changes_between_members_as_percent_of_their_mean_size": 42.0}}}, {"quantity": "the gap in the hollow that is lower in r²SCAN+rVV10, in eV", "methods_and_checks": ["Plane-wave PAW DFT in VASP, for free-standing layers with static nuclei, each in its method's own structure. Any values in HSE06 or the RPA are instead single points on the r²SCAN+rVV10 structures. Each layer's type of structure is assumed, and it may never have been made in that form. r²SCAN+rVV10's steps are 10% off measured ones in bilayers and 20% in thicker stacks, for BN and dichalcogenides. It puts MoS₂'s above those of WS₂, MoSe₂ and WSe₂, where the one study of all four puts it lowest. Barriers, binding energies and gaps weren't checked against measurements, and the one wall's width that was is 51% too large. "], "members": [{"member": "CdI₂-type ZnCl₂", "note": "Its own record lists a doubt.", "r²SCAN+rVV10": 2.779, "LDA": 2.437, "HSE06": 3.263}, {"member": "GaS", "r²SCAN+rVV10": 2.38, "LDA": 1.958, "HSE06": 2.857}, {"member": "GaSe-type AlS", "r²SCAN+rVV10": 2.143, "LDA": 1.688, "HSE06": 2.588}, {"member": "GaSe-type Ga₂SSe (Se–Ga–Ga–S from the bottom)", "r²SCAN+rVV10": 2.204, "LDA": 1.788, "HSE06": 2.667}, {"member": "GaSe-type Ga₂SSe (S–Ga–Ga–Se from the bottom)", "r²SCAN+rVV10": 2.277, "LDA": 1.841, "HSE06": 2.756}, {"member": "H-WTe₂", "r²SCAN+rVV10": 1.123, "LDA": 1.06, "HSE06": 1.413}, {"member": "HfS₂", "r²SCAN+rVV10": 1.201, "LDA": 0.793, "HSE06": 1.672}, {"member": "MgCl₂", "r²SCAN+rVV10": 2.724, "LDA": 2.386, "HSE06": 3.207}, {"member": "PtSSe (Se–Pt–S from the bottom)", "r²SCAN+rVV10": 1.731, "LDA": 1.435, "HSE06": 2.268}, {"member": "PtSSe (S–Pt–Se from the bottom)", "r²SCAN+rVV10": 1.38, "LDA": 1.095, "HSE06": 1.887}, {"member": "PtS₂", "r²SCAN+rVV10": 1.676, "LDA": 1.395, "HSE06": 2.239}, {"member": "SnS₂", "r²SCAN+rVV10": 1.274, "LDA": 0.953, "HSE06": 1.794}], "agreement": {"margin": 0.02, "all methods": {"on_each_member's_sign": {"agree": 12, "disagree": 0}, "on_each_pair's_order": {"agree": 60, "disagree": 4, "too_close_to_tell": 2}}, "LDA against r²SCAN+rVV10": {"on_each_member's_sign": {"agree": 12, "disagree": 0}, "on_each_pair's_order": {"agree": 64, "disagree": 2}, "mean_difference": -0.339, "mean_absolute_difference_as_percent_of_the_mean_size": 17.7, "mean_absolute_difference_in_changes_between_members_as_percent_of_their_mean_size": 16.3}, "HSE06 against r²SCAN+rVV10": {"on_each_member's_sign": {"agree": 12, "disagree": 0}, "on_each_pair's_order": {"agree": 66, "disagree": 0}, "mean_difference": 0.477, "mean_absolute_difference_as_percent_of_the_mean_size": 25.0, "mean_absolute_difference_in_changes_between_members_as_percent_of_their_mean_size": 9.6}}}]}